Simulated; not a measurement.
{"formula": "K3SnAs3", "space_group": "Cm", "property": "plasma frequency and Fermi velocity", "method": {"name": "r²SCAN+rVV10", "program": "The DFT code and BoltzTraP2 26.3.1", "known_error": "In our tests on 28 metals, its plasma frequencies missed the measured ones by 13% in the median and were mostly too high, most of all in the magnets Fe and FeSn, at 1.7 and 2.6 times the measured."}, "notes": ["BoltzTraP2 interpolated the bands from 2074 irreducible k-points. The sums over the Fermi surface are at 300 K, without spin–orbit coupling. The plasma frequency is Drude's, unscreened. All electrons are taken to have one mean free path λ, which isn't calculated. Correlations that make electrons heavier are left out."], "caution": "Some of these results are doubtful; see the notes after them.", "values": {"plasma_frequency_eV": 1.02, "rms_fermi_velocity_1e5_m_per_s": 3.02, "resistivity_times_mean_free_path_1e-16_ohm_m2": 161, "lowest_plasma_frequency_eV": 0.68, "highest_plasma_frequency_eV": 1.45, "resistivity_times_mean_free_path_along_best_axis_1e-16_ohm_m2": 84.6, "resistivity_times_mean_free_path_along_worst_axis_1e-16_ohm_m2": 311}, "structure": {"cell": {"a": 16.722, "b": 3.947, "c": 6.599, "beta": 96.52}, "sites": [["K", "2a", 0, 0, 0], ["K", "2a", 0.2893, 0, 0.7563], ["K", "2a", 0.5808, 0, 0.5071], ["Sn", "2a", 0.3728, 0, 0.2609], ["As", "2a", 0.2075, 0, 0.2534], ["As", "2a", 0.6653, 0, 0.0265], ["As", "2a", 0.9149, 0, 0.5202]], "relaxed_in": "r²SCAN+rVV10", "starting_structure": "a calculated one, made by putting other elements into a structure from the Materials Project or the Crystallography Open Database and relaxing it with the learned potential PET-OMat"}, "ground_state": {"method": "r²SCAN+rVV10", "program": "dft", "energy_above_hull_meV_per_atom": 56, "magnetic_order": "none"}, "notes_on_the_results": {"notes": ["The plasma frequency is 1.45 eV along b, 0.73 at 24° from [10−1] and 0.68 at 24° from [101], with a root mean square of 1.02. On their own k-mesh, these sums have 0.13 states per eV and atom at the Fermi level.", "The resistivity times λ is 84.6 × 10⁻¹⁶ Ω m² along b, 280 at 30° from the normal to the ab plane and 311 at 10° from [10−1], with a harmonic mean of 161.", "In this method it has few carriers, whose number rests on a slight overlap of the bands, so these figures are only rough."]}, "run_times": {"this_property": ["r²SCAN+rVV10 single point with band energies, 7 runs (7 atoms, 200 k-points): from 13 s (bands at 320 k-points) to 54 s (bands at 2,074 k-points) on 16 vCPUs, summing to 2.7 min.", "BoltzTraP2, band interpolation and Boltzmann transport, 4 runs (7 atoms, 2 bands): from 2 s (104 irreducible k-points) to 17 s (2,074 irreducible k-points) on 4 vCPUs (Intel Xeon), summing to 24 s.", "Together these used 45 vCPU-minutes."]}}